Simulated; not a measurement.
{"series": "Exchange of Br in MoO2Br2 with a co-reactant, in the gas", "what_changes": "the co-reactant", "about": "These values are gathered from the members' own records, and the series may have further members that aren't given here. A pair of members is compared in the methods that have both. The methods disagree on it if two put it in opposite orders, each by more than any stated margin, and it's otherwise too close to tell if one is within that margin. Signs are counted likewise. A percentage is null where the mean size is within the margin. Agreement between methods doesn't show that they're right.", "quantities": [{"quantity": "the reaction's enthalpy at 298 K, in kJ/mol", "methods_and_checks": ["Single points, in Gaussian bases, on PBE0-D3(BJ) structures, with shared vibrational and spin–orbit terms. CCSD(T) is in a triple-zeta basis, with MP2's correction to quadruple zeta. A member may never have been made. The check that follows covers only the members that are marked as within it. On 30 measured exchange enthalpies (nearly all the mean, per ligand, of replacing all of a centre's halides, methyls or hydrides with HF or water), ωB97M-V is off by a mean of 5 kJ/mol (11%), and passes the marks that were set beforehand."], "members": [{"member": "H2, which leaves H on the centre and gives H–Br", "ωB97M-V": 117.8, "PBE0-D3(BJ)": 128.3, "r²SCAN-D4": 141.3, "ωB97M(2)": 133.7, "CCSD(T)": 125.9}, {"member": "SiH4, which leaves H on the centre and gives SiH3–Br", "ωB97M-V": 47.0, "PBE0-D3(BJ)": 57.1, "r²SCAN-D4": 66.5, "ωB97M(2)": 62.3, "CCSD(T)": 55.1}, {"member": "NH3, which leaves NH2 on the centre and gives H–Br", "ωB97M-V": 43.3, "PBE0-D3(BJ)": 49.3, "r²SCAN-D4": 51.4, "ωB97M(2)": 56.9, "CCSD(T)": 49.3}], "agreement": {"margin": 4.0, "all methods": {"on_each_member's_sign": {"agree": 3, "disagree": 0}, "on_each_pair's_order": {"agree": 2, "disagree": 0, "too_close_to_tell": 1}}, "PBE0-D3(BJ) against ωB97M-V": {"on_each_member's_sign": {"agree": 3, "disagree": 0}, "on_each_pair's_order": {"agree": 2, "disagree": 0, "too_close_to_tell": 1}, "mean_difference": 8.87, "mean_absolute_difference_as_percent_of_the_mean_size": 12.8, "mean_absolute_difference_in_changes_between_members_as_percent_of_their_mean_size": 6.0}, "r²SCAN-D4 against ωB97M-V": {"on_each_member's_sign": {"agree": 3, "disagree": 0}, "on_each_pair's_order": {"agree": 2, "disagree": 0, "too_close_to_tell": 1}, "mean_difference": 17.0, "mean_absolute_difference_as_percent_of_the_mean_size": 24.6, "mean_absolute_difference_in_changes_between_members_as_percent_of_their_mean_size": 20.7}, "ωB97M(2) against ωB97M-V": {"on_each_member's_sign": {"agree": 3, "disagree": 0}, "on_each_pair's_order": {"agree": 2, "disagree": 0, "too_close_to_tell": 1}, "mean_difference": 14.9, "mean_absolute_difference_as_percent_of_the_mean_size": 21.5, "mean_absolute_difference_in_changes_between_members_as_percent_of_their_mean_size": 3.1}, "CCSD(T) against ωB97M-V": {"on_each_member's_sign": {"agree": 3, "disagree": 0}, "on_each_pair's_order": {"agree": 2, "disagree": 0, "too_close_to_tell": 1}, "mean_difference": 7.4, "mean_absolute_difference_as_percent_of_the_mean_size": 10.7, "mean_absolute_difference_in_changes_between_members_as_percent_of_their_mean_size": 2.8}}}, {"quantity": "the saddle point's enthalpy over the separate reactants at 298 K, in kJ/mol", "methods_and_checks": ["Single points, in Gaussian bases, on PBE0-D3(BJ) structures, with shared vibrational and spin–orbit terms. CCSD(T) is in a triple-zeta basis, with MP2's correction to quadruple zeta. A member may never have been made. The check that follows covers only the members that are marked as within it. A check on 9 measured activation energies (of β-hydride elimination from alkyls of B, Al and Ga, and of the decay of SiH4, Si2H6 and GeH4) missed its marks, as only 5 gave a saddle in PBE0. With ωB97M-V added for such saddles, 9 of the same cases give one, and ωB97M-V is off by a mean of 10 kJ/mol (6.3%), and most on Si2H6, whose saddle lies under its products. Its changes between like molecules are 83% off, and too few are clear for a verdict. Any complex of the two reactants isn't calculated here. Where a Lewis acid meets a base such as NH3 or H2O, the barrier from their complex can be higher by 100 kJ/mol or more."], "members": [{"member": "H2, which leaves H on the centre and gives H–Br", "ωB97M-V": 148.9, "PBE0-D3(BJ)": 139.3, "r²SCAN-D4": 146.3, "ωB97M(2)": 154.7, "CCSD(T)": 149.6}, {"member": "SiH4, which leaves H on the centre and gives SiH3–Br", "ωB97M-V": 109.9, "PBE0-D3(BJ)": 98.8, "r²SCAN-D4": 106.9, "ωB97M(2)": 112.1, "CCSD(T)": 108.3}, {"member": "NH3, which leaves NH2 on the centre and gives H–Br", "ωB97M-V": 75.9, "PBE0-D3(BJ)": 64.2, "r²SCAN-D4": 63.1, "ωB97M(2)": 82.0, "CCSD(T)": 77.8}], "agreement": {"margin": 4.0, "all methods": {"on_each_member's_sign": {"agree": 3, "disagree": 0}, "on_each_pair's_order": {"agree": 3, "disagree": 0}}, "PBE0-D3(BJ) against ωB97M-V": {"on_each_member's_sign": {"agree": 3, "disagree": 0}, "on_each_pair's_order": {"agree": 3, "disagree": 0}, "mean_difference": -10.8, "mean_absolute_difference_as_percent_of_the_mean_size": 9.7, "mean_absolute_difference_in_changes_between_members_as_percent_of_their_mean_size": 2.9}, "r²SCAN-D4 against ωB97M-V": {"on_each_member's_sign": {"agree": 3, "disagree": 0}, "on_each_pair's_order": {"agree": 3, "disagree": 0}, "mean_difference": -6.13, "mean_absolute_difference_as_percent_of_the_mean_size": 5.5, "mean_absolute_difference_in_changes_between_members_as_percent_of_their_mean_size": 14.0}, "ωB97M(2) against ωB97M-V": {"on_each_member's_sign": {"agree": 3, "disagree": 0}, "on_each_pair's_order": {"agree": 3, "disagree": 0}, "mean_difference": 4.7, "mean_absolute_difference_as_percent_of_the_mean_size": 4.2, "mean_absolute_difference_in_changes_between_members_as_percent_of_their_mean_size": 5.3}, "CCSD(T) against ωB97M-V": {"on_each_member's_sign": {"agree": 3, "disagree": 0}, "on_each_pair's_order": {"agree": 3, "disagree": 0}, "mean_difference": 0.333, "mean_absolute_difference_as_percent_of_the_mean_size": 1.3, "mean_absolute_difference_in_changes_between_members_as_percent_of_their_mean_size": 4.8}}}]}